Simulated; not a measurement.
{"formula": "Rb2YScTe4", "space_group": "P2/m", "property": "point defect", "of": {"defect": "Ba on Rb's site", "site": ["Rb", "1e", 0.5, 0.5, 0]}, "method": {"name": "HSE06 supercell at one k-point, with the atoms held where r²SCAN+rVV10 left them after a search in PBEsol, and corrected for its size", "program": "VASP 6.6.1, with our DFT code for the band gap and the permittivities, and pydefect 0.10.1 for the correction"}, "notes": ["Charges from +1 to −1 were calculated, in a supercell of 48 atoms whose images lie 9.8 Å apart. There, at one mean-value k-point, away from Γ, VASP relaxed eleven defect structures with PBEsol, and then, with r²SCAN+rVV10, the best at each charge that the defect held. A relaxation stops, often at its first step in the second functional, once it is predicted to gain under 4 meV more in the first or 8 meV in the second, and that gain is counted. One that runs out of steps may have up to 50 meV left. The size correction (after Kumagai and Oba) uses a static permittivity of 7.7 to 15.2 by axis. Of two sites it is on the one that is lowest at a charge of +1, by 0.13 eV in PBEsol. Its other charges were started only there, and on another site its levels may differ.", "Only the nearest neighbours are listed, so longer bonds may be left out.", "A shallow level's depth isn't the hybrid's own, since the model takes its mass and permittivity from the study in r²SCAN.", "The remaining notes are on the crystal's structure and ground state.", "The gap in r²SCAN+rVV10 is typically 20 to 30% too narrow, by our tests.", "With spin–orbit coupling a gap in r²SCAN+rVV10 is usually too narrow, so it needn't be nearer the real one than the gap without."], "caution": "Some of these results are doubtful; see the notes after them.", "values": {"host_band_gap_eV": 1.76, "stable_charges": [1, 0], "transition_levels": [{"charges": "+1/0", "above_valence_band_eV": 1.7, "below_conduction_band_eV": 0.06, "kind": "shallow donor"}]}, "structure": {"cell": {"a": 7.622, "b": 4.396, "c": 8.789, "beta": 106.77}, "sites": [["Rb", "1a", 0, 0, 0], ["Rb", "1e", 0.5, 0.5, 0], ["Y", "1f", 0, 0.5, 0.5], ["Sc", "1g", 0.5, 0, 0.5], ["Te", "2m", 0.2433, 0, 0.6993], ["Te", "2n", 0.2786, 0.5, 0.306]], "relaxed_in": "r²SCAN+rVV10", "starting_structure": "a calculated one from the Alexandria database"}, "ground_state": {"method": "r²SCAN+rVV10", "program": "our DFT code", "energy_above_hull_meV_per_atom": 8, "magnetic_order": "none"}, "notes_on_the_results": {"notes": ["VASP then ran HSE06 on two of the defect's structures and on the perfect cell, with the atoms held. Those are the states that were stable in r²SCAN or might become so, and the hybrid hasn't tested any other charge. The valence-band top is the perfect cell's highest level, moved by r²SCAN's step from its k-point to the true top, and the gap of 1.8 eV is HSE06's by our DFT code. These values leave out spin–orbit coupling, which narrows the ground state's gap by 0.29 eV.", "As the Fermi level rises through the gap, the defect's charge goes from +1 to 0. (+1/0) is shallow: no deeper state of its electron was found, and a hydrogen-like model with a calculated band mass of 0.63 free-electron masses binds it by roughly 0.059 eV. No negative state was found to be stable in the gap.", "Counting from the valence-band top, the study from r²SCAN+rVV10's energies, in the same gap, has (+1/0) shallow, about 0.059 eV from the conduction-band bottom by a hydrogen-like model.", "At a charge of +1, it has 6 Te at 3.50 Å, where Rb had 6 Te at 3.56 Å.", "At a charge of −1 the extra electrons spread widely from each of the search's usual starting structures that settled in PBEsol, whose conduction band lies too low. So four distorted starting structures were relaxed again at a k-point where that band lies 0.18 eV higher. None gave a settled structure with those electrons localised in the gap. A DX centre isn't ruled out."], "on_the_method": {"known_error": "Twenty donors' levels were 0.13 eV from measured ones on average, but the eight deeper than 0.1 eV were 0.3 off and the worst 1.2."}}, "run_times": {"this_property": ["Our DFT code, r²SCAN single point, 2 runs (8 atoms): 12 s (36 k-points) and 16 s (140 k-points) on 4 vCPUs (Intel Xeon).", "Our DFT code, r²SCAN single point with band energies (8 atoms, 36 k-points, bands at 96 k-points): 5 s on 16 vCPUs (AMD EPYC).", "Our DFT code, r²SCAN single point with band energies, 2 runs (8 atoms): 12 s (36 k-points, bands at 21 k-points) and 15 s (72 k-points, bands at 4 k-points) on 4 vCPUs (Intel Xeon).", "Our DFT code, HSE06 single point with band energies (8 atoms, 48 k-points, bands at 2 k-points): 2.4 min on 16 vCPUs (Intel Xeon).", "Our DFT code, r²SCAN DFPT Γ-point phonons, permittivity and Born charges with their ground state (8 atoms, 80 k-points, further k-points of its own for the field's response): 43 s on 16 vCPUs (AMD EPYC).", "pydefect, finite-size charge corrections, 11 runs: 2 to 4 s each on 4 vCPUs (AMD EPYC), summing to 30 s.", "Its runs, timed or not, include those on the perfect crystal, and the semilocal search for the defect's structures."]}}